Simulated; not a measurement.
{"guest": "Cl", "face": "Ir(111)", "about": "Cl on the face and between the atoms under it. That bears on whether it gathers at the face of a growing film of Ir, or is buried in it. The face was cut from the crystal with a = 3.86 Å.", "coverage": "1 Cl atom in the cell, or 1.7 on each nm²", "method": "Plane-wave PAW DFT in VASP 6.6.1, with its usual datasets at 450 eV. rev-vdW-DF2 made the structures, from the proposals of the learned potential PET-MAD. RPBE, BEEF-vdW and r²SCAN+rVV10 are single points on those, with all lengths scaled to each one's own lattice. The face is an ideal one, in a small cell with no other defect, and energies are electronic unless they say otherwise. The slab is Ir54, 11.1 Å thick with its lowest 18 atoms held, in a cell of 0.58 nm² by 24.6 Å. Its k-mesh is 3×3 for structures and 4×4 shifted for energies, which are extrapolated from a Gaussian smearing of 0.2 eV, and have a dipole correction. The slab's runs have no spin, and each state was tested for a magnet from one start in rev-vdW-DF2. Against rev-vdW-DF2's, lengths are +0.7% in RPBE, +0.6% in BEEF-vdW, -0.4% in r²SCAN+rVV10. A depth is measured from the surface that a ball of radius 4 Å traces as it rolls over the film's nuclei. An atom is on the face where that is negative, shallow down to 2.15 Å, and deep from there to 4.3 Å.", "search": "PET-MAD relaxed 49 starts of the atom, on the face and under it, and found 7 minima that leave the other atoms on their sites. DFT relaxed the lowest few of each zone, and also started in up to three shallow holes where PET-MAD has no minimum. A zone's state is the lowest that ended there. Any structure in which whole planes of the film had slid was set aside, even if lower, since these values are for the unfaulted film. PET-MAD then tried 0 bands between near minima, and 48 pushes of the atom. A top is the highest saddle that DFT converged on the lowest route that was found between two states, and was followed down on both sides. A route may begin at any site on the face whose depth is less than −0.8 Å, since moves along the face are taken to be easier. A lower state or route may exist, and a hop this near the face needn't have the bulk's barrier. Last, as a test, each buried state with a film atom over 0.6 Å off its clean site was shaken at random, by about 0.08 Å an atom, and relaxed again. One such shake can miss an unstable state.", "known_errors": ["Our check against measurements, mostly quoted ones, had only lone atoms in pure metals, with no halogen and only two on a lattice site. It added the interstitials' zero-point energies. For the deepest H's energy against the enthalpy of solution in the bulk, in 14 cases (H), rev-vdW-DF2 was off by a mean 0.11 eV (24% of their mean size), and by 21% in the changes between them, which met our mark. The first figure is 42% in RPBE, 52% in BEEF-vdW and 23% in r²SCAN+rVV10. For the face's state against the deepest, beside the enthalpy of segregation, in 15 cases (C, S, Si and H), rev-vdW-DF2 was off by a mean 0.29 eV (23% of their mean size), and by 56% in the changes between them, which missed our mark. The first figure is 25% in RPBE, 25% in BEEF-vdW and 30% in r²SCAN+rVV10. Those on a lattice site were off by 0.70 eV (50%) and 0.75 eV (79%), against measurements that we had marked beforehand as weak.", "For the barriers against measured ones, most of which are of diffusion in the bulk and were set beside the inner hop's, in 15 cases (C, H, N and O), rev-vdW-DF2 was off by a mean 0.24 eV (18% of their mean size), and by 34% in the changes between them, which missed our mark. The first figure is 17% in RPBE, 19% in BEEF-vdW and 19% in r²SCAN+rVV10.", "In random samples, the differences between a case's states and tops moved by a mean 0.01 eV (1% of their mean size) and at most 0.10 eV, in 174 cases, with two more k-points each way in rev-vdW-DF2. Lone atoms' formation energies then moved by a mean 0.01 eV (1% of their mean size) and at most 0.14 eV, in 171 cases. The Bader charges' grid wasn't tested.", "Our DFT code, a second code with its own datasets, differed on the energies between states and tops by a mean 0.02 eV (1% of their mean size) and at most 0.14 eV, in 122 cases, and in r²SCAN+rVV10 by a mean 0.02 eV (1% of their mean size) and at most 0.15 eV, in 122 cases. It didn't repeat the formation energies.", "On lattice sites, a larger slab moved those differences in rev-vdW-DF2 by a mean 0.11 eV (13% of their mean size) and at most 0.53 eV, in 18 cases, and the formation energies by a mean 0.09 eV (5% of their mean size) and at most 0.59 eV, in 20 cases.", "Between the atoms, a larger slab moved those differences in rev-vdW-DF2 by a mean 0.08 eV (4% of their mean size) and at most 0.37 eV, in 9 cases, and the formation energies by a mean 0.05 eV (4% of their mean size) and at most 0.20 eV, in 9 cases.", "With three times the starts, on the same potential, 1 of 119 states and 1 of 15 tops were new or over 0.05 eV lower."], "states": {"on the face": {"formation_energy_eV": {"from": "HCl less ½ H2, in the gas", "rev-vdW-DF2": -0.94, "RPBE": -0.38, "BEEF-vdW": -0.68, "r²SCAN+rVV10": -0.99, "range": "0.61 eV, 82% of their mean size", "signs": "agree"}, "in_rev-vdW-DF2": {"depth_Å": -2.22, "height_over_the_clean_face's_outermost_atoms_Å": 1.89, "nearest_neighbours_Å": {"Ir": [2.49, 2.49, 2.49]}, "bader_charge_e": -0.29, "largest_move_of_a_film_atom_Å": 0.08, "strain_energy_of_the_film_without_its_guests_on_the_structures_mesh_eV": 0.14, "wavenumbers_cm-1": "126 131 228", "it_and_its_neighbours_Å": "Cl 0.00 0.00 1.89; Ir 0.00 -1.65 0.03; Ir -1.43 0.82 0.03; Ir 1.43 0.82 0.03"}}, "shallow": "No minimum was found that leaves the other atoms on their sites. DFT's starts there ended 3 on the face.", "deep": {"formation_energy_eV": {"from": "HCl less ½ H2, in the gas", "rev-vdW-DF2": 8.15, "RPBE": 8.38, "BEEF-vdW": 8.09, "r²SCAN+rVV10": 8.38, "range": "0.29 eV, 4% of their mean size", "signs": "agree"}, "energy_over_that_on_the_face_eV": {"rev-vdW-DF2": 9.08, "RPBE": 8.76, "BEEF-vdW": 8.78, "r²SCAN+rVV10": 9.37, "range": "0.61 eV, 7% of their mean size", "signs": "agree"}, "in_rev-vdW-DF2": {"depth_Å": 2.65, "height_over_the_clean_face's_outermost_atoms_Å": -2.32, "nearest_neighbours_Å": {"Ir": [2.28, 2.28, 2.29, 2.34]}, "bader_charge_e": -0.28, "largest_move_of_a_film_atom_Å": 1.41, "strain_energy_of_the_film_without_its_guests_on_the_structures_mesh_eV": 7.21, "wavenumbers_cm-1": "270 297 361", "it_and_its_neighbours_Å": "Cl 0.00 0.00 -2.32; Ir 0.21 0.37 -4.56; Ir 1.73 -0.81 -1.07; Ir 0.27 2.25 -1.96; Ir -1.87 -0.35 -0.96"}}}, "barriers": {"from the face to the deep state": "Unknown, which doesn't show that it's high. The search with the potential found no route."}, "doubts": ["Some of these results are doubtful; see the notes after them."], "notes_on_the_results": {"doubts": ["The deep state has a whole plane of the film shifted sideways by 0.3 Å, so its energy may depend on the slab's size.", "The deep state isn't the lowest that was found. A structure with one of the film's atoms moved by over 1.5 Å lies 1.56 eV lower, in rev-vdW-DF2 on the structures' mesh, and such structures weren't sought for themselves."]}, "run_times": ["rev-vdW-DF2 single points on a crystal at several volumes in VASP (1 atoms): 359 s on 16 vCPUs (AMD EPYC).", "RPBE single points on a crystal at several volumes in VASP (1 atoms): 35 s on 16 vCPUs (AMD EPYC).", "BEEF-vdW single points on a crystal at several volumes in VASP (1 atoms): 226 s on 16 vCPUs (Intel Xeon).", "r²SCAN+rVV10 single points on a crystal at several volumes in VASP (1 atoms): 80 s on 16 vCPUs (AMD EPYC).", "a search with the learned potential PET-MAD, 4 runs (54 to 55 atoms): 49 to 800 s each on 16 vCPUs (AMD EPYC).", "rev-vdW-DF2 relaxation of a slab in VASP, with the learned potential PET-MAD choosing the steps, 12 runs (54 to 55 atoms): 453 to 5,372 s each on 16 vCPUs (AMD EPYC, Intel Xeon).", "rev-vdW-DF2 single point on a slab in VASP, with Bader's charges by critic2, 3 runs (54 to 55 atoms): 440 to 628 s each on 16 vCPUs (AMD EPYC).", "RPBE, BEEF-vdW and r²SCAN+rVV10 single points on a slab in VASP, 3 runs (54 to 55 atoms): 1,886 to 3,638 s each on 16 vCPUs (AMD EPYC).", "rev-vdW-DF2 test for spin in VASP (54 atoms): 1,408 s on 16 vCPUs (AMD EPYC).", "rev-vdW-DF2 test for spin, force constants of a guest, and single point without it in VASP, 2 runs (55 atoms): 2,788 to 3,214 s each on 16 vCPUs (AMD EPYC).", "rev-vdW-DF2 relaxation of a molecule, and its single points in four functionals, in VASP, 2 runs (2 atoms): 132 to 182 s each on 16 vCPUs (AMD EPYC)."]}